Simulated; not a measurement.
{"formula": "RbCaF3", "space_group": "Pm-3m", "property": "relaxed structure and formation energy", "method": {"name": "r²SCAN", "program": "dft", "known_error": "On oxides and halides in our tests, it missed measured formation enthalpies by 0.07 eV per atom and volumes by 1% on average. Its competing phases and elements may have used any of our builds. Put on one zero, their energies agreed within 0.13 meV per atom in nine of ten, but about one magnetic run in fifty ended in another state."}, "notes": ["A learned potential took the relaxation's first steps, and DFT finished it. No distortion of lower symmetry was looked for, except any that an order of spins or orbitals brings, so the crystal may be unstable against one.", "The hull is built from a list of measured and predicted phases of these elements, in the same method. Most of those were relaxed by a learned potential and then loosely by DFT, which in a few left the potential's cell as it was.", "The formation energy is relative to bcc Rb, fcc Ca and F₂ molecules.", "The gap of a halide in r²SCAN is typically 25 to 35% too narrow, by our tests."], "values": {"formation_energy_eV_per_atom": -3.72, "energy_above_hull_meV_per_atom": 0, "cohesive_energy_eV_per_atom": 4.81, "band_gap_eV": 7.44, "gap_is_direct": false, "least_direct_gap_eV": 7.56, "density_g_per_cm3": 3.44, "volume_Å3_per_atom": 17.62, "magnetic_order": "none", "dimensions_of_bonding": 3, "is_polar": false, "nearest_neighbours_Å": {"Ca–F": 2.22, "Rb–F": 3.15}, "neighbours": {"Rb": "12 F at 3.15 Å [RbF₁₂ cuboctahedron]", "Ca": "6 F at 2.22 Å [CaF₆ octahedron]", "F": "2 Ca at 2.22 Å (180° apart) and 4 Rb at 3.15 Å"}, "shortest_distances_of_other_pairs_Å": {"Rb–Ca": 3.85}, "lowest_mixture_of_other_formulas": [{"formula": "Rb4Ca3F10", "space_group": "I4/mmm", "share_of_atoms": 0.85, "formation_energy_eV_per_atom": -3.618, "structure_is_from": "Alexandria"}, {"formula": "CaF2", "space_group": "Fm-3m", "share_of_atoms": 0.15, "formation_energy_eV_per_atom": -4.245, "structure_is_from": "the Materials Project"}], "energy_above_that_mixture_meV_per_atom": -7}, "measured": ["Measured at an unlisted temperature: a = 4.445 Å (Journal of Physics C 14, 1713, 1981; COD 1530112). The relaxed volume is 0.3% larger.", "The measured thermal conductivity of the lattice is 3.2 W/(m K), at 300 K (quoted by van Roekeghem et al., arXiv:1606.03279, 2016).", "Measured: band gap 10.9 eV.", "Measured: band gap 10.8 eV (perovskite, impurity luminescence excitation spectrum).", "Measured: density 3.429 g/cm³ (cubic perovskite, 298 K, X-ray density).", "Measured: volume 17.56 Å³/atom (diffraction)."], "structure": {"cell": {"a": 4.45}, "sites": [["Rb", "1a", 0, 0, 0], ["Ca", "1b", 0.5, 0.5, 0.5], ["F", "3c", 0, 0.5, 0.5]], "relaxed_in": "r²SCAN", "before_relaxation": {"source": "a measured one from the Crystallography Open Database", "space_group": "Pm-3m", "cell": {"a": 4.445}, "sites": [["Rb", "1a", 0, 0, 0], ["Ca", "1b", 0.5, 0.5, 0.5], ["F", "3c", 0, 0.5, 0.5]]}}, "notes_on_the_results": {"notes": ["Through its 6 F, Ca shares corners with 6 Ca (Ca–F–Ca 180°). That count leaves out Rb.", "Another structure of this formula, one built by analogy with a form of KCaF₃, in space group Pnma, lies 2 meV per atom below the crystal, which counts as a tie, and has nearly the same volume.", "The relaxed crystal is itself among the listed phases, one from the Materials Project, and the Materials Project or the COD lists a sample in its space group.", "No moments survive from a start with parallel spins.", "The band gap is indirect, from R to Γ. The least direct gap lies at Γ."]}, "run_times": {"relaxation_and_ground_state": ["r²SCAN single point, 2 runs (5 atoms): 5 s (5×5×5 k-mesh, spin-polarised) and 5 s (500 k-points) on 4 vCPUs (AMD EPYC).", "r²SCAN relaxation (5 atoms, 5×5×5 k-mesh, 4 steps): 5 s on 4 vCPUs (AMD EPYC).", "r²SCAN single point with band energies, 2 runs (5 atoms, 5×5×5 k-mesh): 4 s (bands at 16 k-points) and 5 s (bands at 52 k-points) on 4 vCPUs (AMD EPYC).", "Together these used 96 vCPU-seconds."]}}